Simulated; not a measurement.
{"formula": "Y2TeO6", "space_group": "P2_12_12_1", "property": "Bader charges", "method": {"name": "r²SCAN, with Bader's analysis of the density", "program": "our DFT code", "known_error": "In our tests on over 100 crystals, our DFT code's and VASP's mean charges of an element differed by 0.01 e in the median, and by about 0.3 e at most, in perchlorates, where our DFT code's match a calculation with all the electrons."}, "notes": ["A Bader charge is not an oxidation state: in a salt it's usually smaller, and in an alloy it also counts how the atoms share the space.", "Our own script averages the atoms' charges, and gives any maximum of the density on a bond between two like atoms of a non-metal or metalloid to those atoms.", "The values leave out spin–orbit coupling.", "The remaining notes are on the crystal's structure and ground state.", "The gap in r²SCAN is typically 20 to 30% too narrow, by our tests."], "caution": "The crystal's structure or ground state is in some doubt; see the notes after the results.", "structure": {"cell": {"a": 5.264, "b": 9.074, "c": 9.944}, "sites": [["Y", "4a", 0.02, 0.1037, 0.4619], ["Y", "4a", 0.0381, 0.2173, 0.8649], ["Te", "4a", 0.0386, 0.4949, 0.352], ["O", "4a", 0.0858, 0.8452, 0.0289], ["O", "4a", 0.1676, 0.9482, 0.2985], ["O", "4a", 0.1824, 0.6402, 0.8214], ["O", "4a", 0.1874, 0.6402, 0.2386], ["O", "4a", 0.2321, 0.1139, 0.0701], ["O", "4a", 0.2428, 0.5853, 0.4944]], "relaxed_in": "r²SCAN", "starting_structure": "a measured one from the Crystallography Open Database"}, "values": {"mean_charges_e": {"Y": 2.3, "Te": 3.44, "O": -1.34}, "mean_basin_volumes_Å3": {"Y": 12.6, "Te": 8.4, "O": 14.2}}, "ground_state": {"method": "r²SCAN", "program": "our DFT code", "energy_above_hull_meV_per_atom": 0, "magnetic_order": "none"}, "notes_on_the_results": {"notes": ["The remaining notes are on the crystal's structure and ground state.", "Learned potentials relaxed some other structures of this formula and put them higher, and DFT didn't calculate them, so one may still be lower."]}, "run_times": {"this_property": ["Our DFT code, r²SCAN single point with Bader charges (36 atoms, 90 k-points): 32 s on 16 vCPUs (AMD EPYC)."]}}